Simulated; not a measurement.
{"formula": "La2PtN2", "space_group": "I4/mmm", "property": "band gap", "method": {"name": "HSE06, without phonons or spin–orbit coupling, but for the values that name the coupling", "program": "dft", "known_error": "In our tests on nine compounds of Pd, Pt or Ir without moments, none an oxide, fluoride or chloride, HSE06 missed the measured gap by 0.3 eV on average, either way."}, "notes": ["The change that spin–orbit coupling makes to the gap is from HSE06 made self-consistent with it.", "Coordinates of k are in the reciprocal axes of the conventional cell."], "caution": "Some of these results are doubtful; see the notes after them.", "structure": {"cell": {"a": 3.741, "c": 12.767}, "sites": [["La", "4e", 0, 0, 0.3504], ["Pt", "2a", 0, 0, 0], ["N", "4e", 0, 0, 0.1646]], "relaxed_in": "r²SCAN", "starting_structure": "a calculated one from the Alexandria database"}, "values": {"band_gap_eV": 0.18, "gap_type": "direct", "valence_top_at": "zone-boundary point k = (0.5, 0.5, 0)", "conduction_bottom_at": "zone-boundary point k = (0.5, 0.5, 0)", "least_direct_gap_eV": 0.18, "band_gap_with_spin_orbit_eV": 0.0}, "ground_state": {"method": "r²SCAN", "program": "dft", "energy_above_hull_meV_per_atom": 0, "band_gap_eV": 0.0, "band_gap_with_spin_orbit_eV": 0.0, "magnetic_order": "none"}, "notes_on_the_results": {"notes": ["With the coupling, any gap is under 0.05 eV.", "The remaining notes are on the crystal's structure and ground state.", "The ground state's bands, in r²SCAN, touch or overlap only slightly, and that functional can close a real gap."]}, "run_times": {"this_property": ["HSE06 single point with band energies, 3 runs (5 atoms, 147 k-points, bands at 4 k-points): 7 to 13 s each on 16 vCPUs (Intel Xeon), summing to 32 s.", "HSE06 single point (5 atoms, 147 k-points): 13 s on 16 vCPUs (Intel Xeon).", "HSE06+SOC single point with band energies (5 atoms, 147 k-points, bands at 3 k-points): 86 s on 16 vCPUs (Intel Xeon).", "Together these used 35 vCPU-minutes."]}}